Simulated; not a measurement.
{"material": "amorphous SiO₂/largely crystalline HfO₂ with an oxide layer of 75% Nb and 25% Sc", "family": "dipole layers between amorphous silica and largely crystalline hafnia", "design": {"dopant": "Sc", "codopant": "Nb", "share": 75}, "added_cations_1e14_per_cm2": {"Nb": 5.44, "Sc": 1.81}, "method": "Learned potentials made this structure. NEP89 quenched the two films, and PET-MAD relaxed them, and then, with every mass set to 25 u, melted the middle of the stack at 5000 K, held it at 3200 K for 4.5 ps, cooled it to 1400 K in 9 ps and then to 100 K, and relaxed it. r²SCAN at 500 eV (PAW, Γ point, dipole correction) then relaxed it for up to 12 steps, towards 0.12 eV/Å. Atoms tagged 0 stayed where the potentials put them, and those tagged 2 moved as one body. The undoped stacks' and crystalline oxides' values were calculated beforehand in the DFT code, with the same PAW files. A threshold shift is the vacuum step of a blank, which is the same stack with a layer of HfO₂, less this stack's.", "check_against_measurements": "This method missed its check: for six elements, differences between mean shifts were 0.32 V off, where 0.25 was allowed and predicting no change gives 0.44. That supports a large change's direction, and not its size. The other quantities are unchecked. No measured shift was compared for Nb. Measured with Sc alone, in other stacks: −0.05 V for a whole film of its oxide, with fixed charge taken out (Adachi et al., ECS Transactions 11(4), 157, 2007).", "limits": "There is no silicon channel, gate metal or fixed charge, and the layer was put at the interface by hand. The potentials have no explicit long-range electrostatics. PET-MAD's energies favour large dipoles more than r²SCAN's do, so it probably exaggerates differences between layers. The slab's free faces can set its gap. The melt's height is fixed by an assumed volume for each oxide, which the added thickness mostly repeats.", "note": "This is one small glass. Its step scatters from glass to glass by 0.6 to 1.2 V, depending on the layer, so only the mean of many is a prediction. A state's shares are as the DFT code divides it among the atoms, and another division would give other shares.", "zero_of_the_shifts": "The blank only adds HfO₂ to HfO₂, which should shift nothing, yet its vacuum step lies 0.26 ± 0.05 V from that of the stack with no layer, for an unknown cause. So the zero of these shifts is unsure by about that much, and those from the blank were mostly more negative than the measured ones. This layer's mean shift is negative from the blank and positive from the stack with no layer, so the calculation doesn't show which way it moves a threshold.", "threshold_shift_of_all_cells_V": {"mean": -0.205, "standard_error": 0.066, "cells": 126, "mean_from_the_stack_with_no_layer": 0.056}, "r2SCAN": {"vacuum_step_hafnia_less_silica_eV": -1.452, "slab_gap_eV": 3.449, "highest_filled_state_shares": {"O": 0.93, "Si": 0.0, "Hf": 0.01, "Nb": 0.04, "Sc": 0.01}, "lowest_empty_state_shares": {"O": 0.31, "Si": 0.0, "Hf": 0.05, "Nb": 0.61, "Sc": 0.02}, "threshold_shift_V": -0.406, "largest_force_left_eV_per_angstrom": 0.065, "dopants": {"Nb": {"effective_coordination_number": 4.76, "oxygen_bond_angstrom": 1.923, "share_of_its_oxygens_on_Si": 0.22, "share_of_its_oxygens_on_Hf": 0.59}, "Sc": {"effective_coordination_number": 5.16, "oxygen_bond_angstrom": 2.106, "share_of_its_oxygens_on_Si": 0.0, "share_of_its_oxygens_on_Hf": 0.64}}, "Si_O_Si_bridges": 45, "oxygens_on_one_Si": 6, "O_O_bonds": 0}, "structure_from_the_learned_potentials": {"cell_angstrom": [10.5, 10.5, 30.0], "elements": "O O Si O Si O O O O O Si Si O O O O O O O Si O O Si O O O O O Si O O O O Si O Si O Si O O Si O O O Si O O O Si O Si Si Si Si Si O O O O O O O O O Si Si Si Si O Si O Si Hf O O O Hf Hf O O O O O O Hf Hf O O O O O O O O O O O O O O O Hf Hf O O Hf Hf O O Hf Hf O O O Hf O O Hf Hf Hf O Hf O O O O O Hf O O Hf Hf O Hf O O O O Hf Hf O O Hf Hf O Nb O O Nb Sc O O O Sc Nb Nb O O O O Nb Nb O O O O O O O O", "tags": "00010011011110000011101100110101000001010110010010111111110011111000000011221221212122212111122122222211211112222122112211212112221121111212111211111111111111111111111111", "positions_angstrom": [[3.497, 2.172, 6.499], [4.709, 10.22, 8.826], [0.591, 2.062, 8.861], [7.37, 2.526, 9.515], [2.102, 1.363, 6.51], [1.678, 7.81, 5.402], [0.809, 2.226, 10.428], [3.461, 4.444, 12.514], [9.574, 1.588, 8.518], [8.731, 0.677, 10.835], [6.839, 3.969, 9.944], [9.107, 5.387, 11.672], [5.526, 3.989, 10.904], [1.025, 2.388, 5.844], [9.637, 4.157, 6.592], [4.038, 8.484, 6.054], [7.383, 0.137, 8.468], [5.687, 0.768, 6.659], [4.598, 6.564, 11.139], [4.246, 4.931, 11.193], [10.061, 6.142, 10.606], [10.448, 8.305, 9.134], [4.474, 1.004, 9.782], [8.017, 4.596, 10.828], [1.365, 6.654, 7.782], [8.922, 6.267, 8.213], [8.077, 7.794, 10.334], [2.325, 7.689, 10.043], [2.509, 8.99, 6.16], [9.044, 9.106, 12.402], [2.26, 10.498, 5.634], [3.035, 0.911, 10.537], [4.19, 7.248, 8.43], [8.236, 1.189, 9.336], [9.948, 6.637, 5.867], [6.011, 10.142, 7.801], [7.526, 5.428, 6.173], [3.605, 6.716, 9.823], [5.747, 3.474, 6.574], [4.69, 10.133, 13.136], [4.978, 2.168, 7.114], [7.356, 5.139, 15.186], [9.723, 4.543, 12.882], [4.911, 2.234, 8.757], [9.001, 5.64, 6.721], [6.512, 8.354, 12.608], [5.216, 6.1, 6.534], [1.629, 1.094, 8.058], [1.697, 1.293, 11.396], [0.963, 3.523, 8.221], [5.58, 8.95, 13.81], [9.357, 7.144, 9.509], [5.418, 0.97, 12.576], [3.284, 3.027, 13.307], [7.949, 8.008, 11.969], [3.274, 5.094, 9.863], [0.933, 1.848, 17.172], [2.087, 2.147, 12.685], [6.573, 4.87, 8.627], [2.074, 9.091, 7.712], [1.814, 4.233, 16.884], [5.564, 0.962, 10.972], [0.676, 0.102, 11.823], [4.68, 2.277, 13.084], [9.565, 0.122, 12.138], [6.244, 4.941, 7.02], [4.938, 7.596, 7.062], [1.471, 7.997, 8.708], [6.199, 8.6, 7.334], [1.042, 6.544, 6.183], [1.518, 5.007, 5.899], [0.704, 3.779, 6.619], [9.881, 8.981, 20.485], [8.259, 7.834, 17.157], [6.397, 6.574, 22.783], [9.897, 4.051, 22.593], [6.45, 3.839, 20.392], [8.147, 5.459, 23.075], [8.142, 9.338, 24.529], [8.113, 10.446, 20.926], [6.397, 4.05, 22.591], [8.121, 2.612, 20.766], [2.896, 6.573, 22.785], [6.276, 7.789, 18.721], [4.646, 5.46, 23.075], [1.145, 0.211, 23.061], [8.15, 6.899, 24.595], [8.207, 0.116, 16.588], [9.896, 1.33, 22.775], [2.916, 5.239, 19.163], [8.067, 7.938, 20.524], [1.182, 2.614, 20.615], [4.739, 5.173, 20.917], [4.644, 9.339, 24.533], [4.646, 6.898, 24.598], [1.112, 5.212, 21.004], [6.394, 9.302, 22.58], [4.645, 4.085, 24.544], [9.897, 6.576, 22.773], [4.644, 1.643, 24.59], [9.897, 9.305, 22.578], [6.397, 8.048, 24.166], [4.58, 6.489, 19.19], [9.974, 7.442, 18.987], [2.896, 9.3, 22.579], [8.037, 6.572, 18.862], [9.927, 3.817, 20.511], [0.194, 4.756, 18.872], [2.914, 2.563, 18.745], [1.145, 5.459, 23.074], [9.897, 8.047, 24.16], [1.147, 4.085, 24.546], [1.146, 1.642, 24.592], [4.663, 7.899, 20.689], [2.896, 8.048, 24.166], [2.895, 1.326, 22.774], [4.882, 4.094, 16.765], [6.894, 3.983, 16.947], [9.896, 2.792, 24.173], [6.396, 2.792, 24.172], [6.875, 0.99, 13.223], [1.138, 1.167, 19.158], [8.145, 4.085, 24.548], [8.251, 5.194, 20.673], [2.894, 4.049, 22.59], [4.669, 10.43, 20.849], [9.894, 3.832, 15.522], [4.644, 0.21, 23.059], [1.141, 6.898, 24.595], [6.396, 1.326, 22.777], [8.196, 1.207, 19.292], [2.978, 3.747, 20.483], [8.146, 1.643, 24.594], [2.895, 9.125, 20.48], [1.118, 10.41, 20.934], [6.274, 5.215, 18.799], [1.158, 7.896, 20.709], [1.145, 9.338, 24.532], [6.807, 9.196, 17.104], [8.146, 0.213, 23.06], [6.553, 10.398, 18.821], [7.417, 2.451, 15.601], [6.343, 9.076, 20.479], [2.896, 2.792, 24.169], [4.197, 6.602, 17.105], [7.88, 0.864, 14.849], [8.366, 6.552, 12.608], [4.777, 2.665, 20.428], [3.422, 3.003, 16.728], [4.511, 1.14, 19.014], [9.9, 10.389, 18.997], [4.746, 9.299, 16.979], [3.017, 3.124, 14.864], [10.457, 7.874, 16.757], [1.304, 6.467, 19.275], [9.089, 5.264, 14.61], [9.914, 6.784, 15.141], [2.787, 10.489, 18.983], [6.619, 9.572, 14.972], [9.376, 0.847, 13.627], [3.58, 8.089, 16.254], [0.174, 3.585, 17.251], [8.529, 4.932, 17.624], [1.804, 8.673, 16.176], [6.816, 2.618, 18.539], [2.864, 7.739, 18.958], [9.757, 2.485, 18.846], [1.145, 6.555, 17.426], [4.53, 7.968, 14.544], [4.361, 1.455, 16.98]]}, "structure_after_r2SCAN": {"cell_angstrom": [10.5, 10.5, 30.0], "elements": "O O Si O Si O O O O O Si Si O O O O O O O Si O O Si O O O O O Si O O O O Si O Si O Si O O Si O O O Si O O O Si O Si Si Si Si Si O O O O O O O O O Si Si Si Si O Si O Si Hf O O O Hf Hf O O O O O O Hf Hf O O O O O O O O O O O O O O O Hf Hf O O Hf Hf O O Hf Hf O O O Hf O O Hf Hf Hf O Hf O O O O O Hf O O Hf Hf O Hf O O O O Hf Hf O O Hf Hf O Nb O O Nb Sc O O O Sc Nb Nb O O O O Nb Nb O O O O O O O O", "tags": "00010011011110000011101100110101000001010110010010111111110011111000000011221221212122212111122122222211211112222122112211212112221121111212111211111111111111111111111111", "positions_angstrom": [[3.497, 2.172, 6.499], [4.709, 10.22, 8.826], [0.591, 2.062, 8.861], [7.404, 2.541, 9.557], [2.102, 1.363, 6.51], [1.678, 7.81, 5.402], [0.858, 2.238, 10.424], [3.499, 4.416, 12.482], [9.574, 1.588, 8.518], [8.794, 0.603, 10.777], [6.907, 4.009, 9.959], [9.296, 5.34, 11.621], [5.598, 4.055, 10.908], [1.025, 2.388, 5.844], [9.637, 4.157, 6.592], [4.038, 8.484, 6.054], [7.383, 0.137, 8.468], [5.687, 0.768, 6.659], [4.591, 6.591, 11.149], [4.287, 4.951, 11.181], [10.192, 6.082, 10.5], [10.448, 8.305, 9.134], [4.57, 0.997, 9.793], [8.105, 4.614, 10.844], [1.365, 6.654, 7.782], [8.922, 6.267, 8.213], [8.147, 7.714, 10.358], [2.328, 7.69, 10.04], [2.509, 8.99, 6.16], [9.222, 9.062, 12.355], [2.26, 10.498, 5.634], [3.15, 0.984, 10.554], [4.19, 7.248, 8.43], [8.236, 1.189, 9.336], [9.948, 6.637, 5.867], [6.011, 10.142, 7.801], [7.526, 5.428, 6.173], [3.611, 6.726, 9.826], [5.747, 3.474, 6.574], [5.011, 10.122, 13.18], [4.978, 2.168, 7.114], [8.056, 5.2, 15.11], [10.07, 4.484, 12.73], [4.911, 2.234, 8.757], [9.001, 5.64, 6.721], [6.708, 8.236, 12.634], [5.216, 6.1, 6.534], [1.629, 1.094, 8.058], [1.783, 1.308, 11.365], [0.963, 3.523, 8.221], [5.89, 8.94, 13.857], [9.407, 7.108, 9.496], [5.646, 0.941, 12.499], [3.424, 2.954, 13.2], [8.138, 7.927, 11.986], [3.316, 5.098, 9.848], [1.953, 1.94, 17.006], [2.131, 2.117, 12.704], [6.573, 4.87, 8.627], [2.074, 9.091, 7.712], [2.63, 4.336, 16.726], [5.748, 0.804, 10.889], [0.831, 0.017, 11.632], [4.752, 2.22, 12.725], [9.736, 0.05, 11.987], [6.244, 4.941, 7.02], [4.938, 7.596, 7.062], [1.471, 7.997, 8.708], [6.199, 8.6, 7.334], [1.042, 6.544, 6.183], [1.518, 5.007, 5.899], [0.704, 3.779, 6.619], [10.83, 9.022, 20.262], [9.115, 7.888, 16.972], [7.357, 6.585, 22.58], [10.857, 4.062, 22.39], [7.384, 3.83, 20.212], [9.107, 5.469, 22.872], [9.103, 9.348, 24.326], [9.07, 10.459, 20.716], [7.357, 4.06, 22.388], [9.067, 2.619, 20.56], [3.857, 6.584, 22.581], [7.218, 7.764, 18.589], [5.606, 5.47, 22.872], [2.105, 0.222, 22.858], [9.11, 6.91, 24.392], [8.79, 0.156, 16.366], [10.856, 1.341, 22.572], [3.828, 5.297, 19.02], [9.052, 7.955, 20.307], [2.1, 2.654, 20.402], [5.684, 5.167, 20.728], [5.604, 9.349, 24.329], [5.607, 6.909, 24.395], [2.034, 5.24, 20.794], [7.354, 9.312, 22.376], [5.605, 4.096, 24.341], [10.857, 6.587, 22.57], [5.604, 1.654, 24.386], [10.857, 9.315, 22.374], [7.357, 8.059, 23.962], [5.53, 6.496, 19.007], [10.934, 7.478, 18.711], [3.857, 9.31, 22.375], [8.983, 6.584, 18.639], [10.854, 3.859, 20.3], [1.048, 4.877, 18.654], [3.859, 2.602, 18.586], [2.105, 5.47, 22.87], [10.857, 8.057, 23.957], [2.107, 4.096, 24.342], [2.106, 1.653, 24.388], [5.591, 7.923, 20.519], [3.857, 8.058, 23.963], [3.856, 1.336, 22.57], [5.601, 4.022, 16.585], [7.616, 4.049, 16.798], [10.856, 2.803, 23.97], [7.356, 2.802, 23.968], [7.069, 1.166, 13.194], [2.074, 1.206, 18.958], [9.105, 4.095, 24.344], [9.188, 5.212, 20.469], [3.855, 4.06, 22.387], [5.626, 10.449, 20.655], [10.706, 3.76, 15.318], [5.605, 0.22, 22.856], [2.102, 6.908, 24.392], [7.356, 1.337, 22.574], [9.109, 1.219, 19.078], [3.925, 3.773, 20.299], [9.106, 1.653, 24.39], [3.864, 9.181, 20.291], [2.051, 10.422, 20.73], [7.194, 5.207, 18.616], [2.108, 7.905, 20.479], [2.105, 9.348, 24.328], [7.542, 9.148, 16.936], [9.106, 0.223, 22.857], [7.455, 10.389, 18.654], [8.036, 2.536, 15.45], [7.291, 9.069, 20.298], [3.856, 2.802, 23.966], [5.164, 6.571, 17.02], [8.249, 0.909, 14.69], [8.679, 6.515, 12.614], [5.713, 2.669, 20.259], [4.148, 2.894, 16.561], [5.486, 1.161, 18.81], [10.829, 10.439, 18.781], [5.472, 9.234, 17.052], [3.493, 2.967, 14.778], [11.314, 7.895, 16.543], [2.237, 6.505, 19.069], [9.792, 5.209, 14.528], [10.733, 6.695, 14.972], [3.734, 10.56, 18.83], [7.073, 9.573, 14.868], [9.662, 0.857, 13.426], [4.144, 8.07, 16.497], [1.021, 3.647, 17.049], [9.414, 4.949, 17.367], [2.458, 8.971, 16.219], [7.684, 2.612, 18.37], [3.821, 7.828, 18.741], [10.666, 2.533, 18.619], [2.291, 6.722, 17.173], [4.885, 8.008, 14.681], [5.197, 1.407, 16.767]]}, "run_times": ["melt and quench of 2 cells with the learned potential PET-MAD, 64 runs (170 atoms): 2,147 to 6,907 s each on 4 vCPUs (AMD EPYC, Intel Xeon).", "r²SCAN relaxation, 126 runs (170 atoms): 148 to 974 s each on 16 vCPUs (AMD EPYC, Intel Xeon).", "HSE06 single point, 4 runs (170 atoms): 543 to 800 s each on 16 vCPUs (AMD EPYC, Intel Xeon)."]}